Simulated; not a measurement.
{"formula": "Pb4Hf2Sb2O13", "space_group": "Imm2", "property": "orbital make-up of the electronic states", "method": {"name": "r²SCAN, with Löwdin's projections of the states", "program": "our DFT code", "known_error": "In our tests on 61 crystals, our DFT code and VASP agreed within 0.05 eV on a centre and 1 point on a share nine times in ten, but another choice of orbitals often changes a share by 10 to 60% of itself, and typically moves a centre by 0.1 eV, or by 0.3 for an early metal's d and 0.7 for a metal's p."}, "notes": ["Our DFT code projects the states on free atoms' orbitals, made orthogonal by Löwdin's method, and our own script averages over energy, so counts and shares are approximate.", "A shell's centre is the mean energy of the middle 80% of its filled states, over all its element's atoms, and its marks are the means around their 10% and 90% points. Its count includes its share of the bonds, so a formally empty shell has one too.", "What a shell has below the lowest energy that is counted, as in the 2s bands of N, O and F, is left out, so its count can be short.", "Energies are from the valence-band top, and states are counted down to −12 eV, or −17 for Pb 6s and Sb 5s. A shell may have gaps between its marks, so its centre is a mean and needn't be a level. Weight in a distant band can pull a mark far out, and the centre too.", "The shares of the highest filled and the lowest empty state are means over any states that are degenerate with them. Those within 0.3 eV can differ, since a flatter band nearby can outweigh that state.", "The rest of the states lies in shells that aren't named, such as most elements' outer s, or in no orbital, as between the atoms. Most metals' empty p shells aren't projected on, so their neighbours' counts and shares take in part of that weight.", "These states are calculated without spin–orbit coupling, which would split Hf 5d, Pb 6p and Sb 5p.", "The remaining notes are on the crystal's structure and ground state.", "The gap in r²SCAN is typically 20 to 30% too narrow, by our tests.", "With spin–orbit coupling a gap in r²SCAN is usually too narrow, so it needn't be nearer the real one than the gap without."], "structure": {"cell": {"a": 7.527, "b": 7.56, "c": 10.646}, "sites": [["Pb", "4c", 0.2468, 0, 0], ["Pb", "4d", 0, 0.2513, 0.2533], ["Hf", "4d", 0, 0.2515, 0.7524], ["Sb", "4c", 0.2507, 0, 0.5022], ["O", "2a", 0, 0, 0.1311], ["O", "2a", 0, 0, 0.435], ["O", "2a", 0, 0, 0.8356], ["O", "2b", 0, 0.5, 0.0674], ["O", "2b", 0, 0.5, 0.6779], ["O", "8e", 0.2014, 0.3127, 0.8785], ["O", "8e", 0.2039, 0.1892, 0.626]], "relaxed_in": "r²SCAN", "starting_structure": "a calculated one from the Materials Project"}, "values": {"filled_shells": {"Pb 6s": {"electrons_per_atom": 1.8, "centre_eV": -5.52, "lower_mark_eV": -7.5, "upper_mark_eV": -0.5}, "Pb 6p": {"electrons_per_atom": 1.0, "centre_eV": -2.96, "lower_mark_eV": -5.3, "upper_mark_eV": -1.1}, "Hf 5d": {"electrons_per_atom": 1.7, "centre_eV": -3.2, "lower_mark_eV": -5.8, "upper_mark_eV": -1.1}, "Sb 5s": {"electrons_per_atom": 0.7, "centre_eV": -8.14, "lower_mark_eV": -8.8, "upper_mark_eV": -5.8}, "Sb 5p": {"electrons_per_atom": 1.0, "centre_eV": -4.78, "lower_mark_eV": -6.2, "upper_mark_eV": -3.0}, "O 2p": {"electrons_per_atom": 5.0, "centre_eV": -2.36, "lower_mark_eV": -5.5, "upper_mark_eV": -0.7}}, "shares_within_0.3_eV_of_the_valence_band_top_percent": {"O 2p": 72, "Pb 6s": 21, "Pb 6p": 3, "Hf 5d": 2, "the rest": 2}, "shares_within_0.3_eV_of_the_conduction_band_bottom_percent": {"Pb 6p": 69, "O 2p": 9, "Pb 6s": 5, "Sb 5p": 2, "the rest": 15}, "shares_of_the_highest_filled_state_percent": {"O 2p": 74, "Pb 6s": 21, "Pb 6p": 3, "the rest": 2}, "shares_of_the_lowest_empty_state_percent": {"Pb 6p": 71, "O 2p": 7, "Pb 6s": 3, "Sb 5p": 2, "the rest": 16}}, "ground_state": {"method": "r²SCAN", "program": "our DFT code", "energy_above_hull_meV_per_atom": 0, "magnetic_order": "none"}, "run_times": {"this_property": ["Our DFT code, r²SCAN single point with density of states (21 atoms, 4×4×4 k-mesh, 9×9×9 k-mesh for the density of states): 2.0 min on 16 vCPUs (Intel Xeon)."]}}